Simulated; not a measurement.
{"formula": "Ba4As2Se", "space_group": "Fd-3m", "property": "band gap under pressure", "method": {"name": "r²SCAN+rVV10, from cells of slightly less and more volume with the shape and atoms relaxed, at 0 K", "program": "dft", "known_error": "In our tests of r²SCAN on nine mostly stiff crystals without moments, the gap's dE/d ln V was on average 1.0 eV from the measured one and its dE/dP 7 meV per GPa, though a soft crystal's error per GPa can be many times that."}, "notes": ["The remaining notes are on the crystal's structure and ground state.", "The gap in r²SCAN+rVV10 is typically 20 to 30% too narrow, by our tests."], "caution": "Some of these results are doubtful; see the notes after them.", "values": {"gap_slope_with_pressure_meV_per_GPa": -8.0, "gap_slope_with_log_volume_eV": 0.22, "least_direct_gap_slope_with_log_volume_eV": 0.22, "hydrostatic_bulk_modulus_GPa": 27.7}, "structure": {"origin_choice": 2, "cell": {"a": 13.628}, "sites": [["Ba", "32e", 0.2384, 0.2384, 0.2384], ["As", "16c", 0, 0, 0], ["Se", "8b", 0.375, 0.375, 0.375]], "relaxed_in": "r²SCAN+rVV10", "starting_structure": "a calculated one from the Alexandria database"}, "ground_state": {"method": "r²SCAN+rVV10", "program": "dft", "energy_above_hull_meV_per_atom": 126, "band_gap_eV": 1.21, "magnetic_order": "none"}, "notes_on_the_results": {"notes": ["With 2% less and more volume (steps of 0.02 in ln V), and the shape and atoms relaxed, the pressure changes by +0.58 and −0.53 GPa, which is a bulk modulus of 27.7 GPa.", "The r²SCAN+rVV10 gap changes by −5 meV when squeezed and by +4 meV when stretched, so dE/d ln V is 0.22 eV and dE/dP is −8.0 meV per GPa.", "The gap stays direct, so the least direct gap has nearly the same slope.", "A slope of under 1 eV in the volume is within the method's error, so even its sign is unsure."]}, "run_times": {"this_property": ["r²SCAN+rVV10 relaxation in a fixed cell, 3 runs (14 atoms, 4×4×4 k-mesh): from 8 s (1 step) to 12 s (3 steps) on 16 vCPUs (AMD EPYC), summing to 30 s.", "r²SCAN+rVV10 single point with band energies (14 atoms, 16 k-points, bands at 16 k-points): 19 s on 4 vCPUs (AMD EPYC).", "r²SCAN+rVV10 single point with band energies, 2 runs (14 atoms, 16 k-points, bands at 16 k-points): 5 to 9 s each on 16 vCPUs (AMD EPYC).", "Together these used 13 vCPU-minutes."]}}